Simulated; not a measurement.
{"fragment": "SiH3OC(CH3)(CHC(CH3)(O))", "formula": "SiC5H10O2", "face": "Mo(111)", "about": "Part of a network of reactions for the thermal atomic layer deposition of Mo on itself. The slab was cut from the crystal at rev-vdW-DF2's lattice (a = 3.149 Å), and is 9.7 Å thick, with its lowest 50% of atoms held. In rev-vdW-DF2 its surface energy is 8% above that of the lowest face that was tried, (110). In rev-vdW-DF2's tests of this slab with Cl, CO and an adatom, a finer k-mesh than the energies' moved an energy of adsorption by up to 0.03 eV (1.5%), a wider cell (where the site was the same) by 0.010 eV (0.6%), and more held layers by 0.06 eV (3.7%), where the percentages are of those energies' mean size.", "method": "Plane-wave PAW DFT. rev-vdW-DF2 made the structures and vibrations, from starts that learned potentials proposed, and r²SCAN+rVV10, optB88-vdW and RPBE are single points on those structures. optB88-vdW is close kin to rev-vdW-DF2, so their agreement shows little, and RPBE has no dispersion, so it binds large fragments too weakly. A star marks what is adsorbed. Each fragment is alone in its cell on a clean face, where a film that grows is crowded and rough. Energies are electronic, with no zero-point energy unless they say so. The slab is Mo84, with its lowest 42 atoms held, in a cell of 1.20 nm² by 27.5 Å, with a dipole correction. Its k-mesh is 2×2 shifted for structures and 3×3 shifted for energies, which are extrapolated from a Gaussian smearing of 0.2 eV. Each energy had a search for lower electronic states. rev-vdW-DF2's also tested for a magnet, and the other methods have spin only where it found one. Free molecules and solids were relaxed in rev-vdW-DF2 too, in cells and meshes of their own, and each method has one cutoff for them and the slab. Atoms count as bonded within 1.22 times the sum of their covalent radii plus 0.1 Å, and hollows of different stacking aren't told apart. Wavenumbers are with the slab held still, so by the reduced mass the stretch of a bond to one of its atoms is too low, by up to about half where that atom is much the lighter.", "search": "The learned potential PET-MAD relaxed 112 starts, which were made by bringing the free molecule down onto the face, and as that could put its centre on the slab, 72 more that were docked. It then tried 96 changes to the lowest. Another learned potential relaxed 144 more starts. DFT relaxed 4 of the proposed structures.", "known_errors": ["Against 9 binding energies of H, O and small molecules on Ru, Rh and Ir, derived from measurements, the mean absolute error was 0.33 eV (29% of the mean size) in rev-vdW-DF2, 0.49 (43%) in r²SCAN+rVV10, 0.33 (29%) in optB88-vdW and 0.29 (25%) in RPBE. In rev-vdW-DF2, all of them were too strong. RPBE's error is mostly that of NH₃ and two alkanes, which it binds too weakly or not at all. In rev-vdW-DF2, 7 differences between them of over 0.2 eV (0.61 on average) were 25% off, and 100% had the right sign. So rev-vdW-DF2 missed our pass mark (0.2 eV and 25%, with differences under 50% off and 85% right in sign). Trends between faces are barely tested. No measured case had a halogen, a precursor or a large ligand, or was on Mo or a compound.", "A random 75 early fragments were searched again, about three times as hard and from another seed. In rev-vdW-DF2 that found a state over 0.1 eV lower (3% of a mean formation energy) in 6 of them, by at most 0.8 eV. The larger ones among them had had about 50 to 65 starts on PET-MAD, where later ones have 112."], "first_starts_that_became_something_else_on_PET-MAD": {"SiH2OC(CH3)(CHC(CH3)(O))* + H*": 63, "SiHOC(CH3)(CHC(CH3)(O))* + 2 H*": 8, "cyclo[C(CH3)(CHC(CH3)(O))OSiH2]* + H*": 2, "SiOC(CH3)(CHC(CH3)(O))* + 3 H*": 1, "others": 1}, "adsorption_energy_eV": {"reaction": "SiH3OC(CH3)(CHC(CH3)(O))(g) → SiH3OC(CH3)(CHC(CH3)(O))*", "rev-vdW-DF2": -3.71, "r²SCAN+rVV10": -4.17, "optB88-vdW": -3.63, "RPBE": -1.75, "range": "2.42 eV, 73% of their mean size (0.54 eV without RPBE)", "signs": "agree"}, "formation_energy_eV": {"reaction": "5 CH4(g) + 2 H2O(g) + SiH4(g) → SiH3OC(CH3)(CHC(CH3)(O))* + 9 H2(g)", "rev-vdW-DF2": 1.44, "r²SCAN+rVV10": 1.66, "optB88-vdW": 1.37, "RPBE": 4.45, "range": "3.08 eV, 138% of their mean size (0.29 eV without RPBE)", "signs": "agree"}, "desorption": {"about": "Whole, by detailed balance with an ideal gas, assuming that every collision sticks with no barrier, on 15 sites a nm². It may react sooner. The adsorbate's atoms vibrate harmonically on a rigid slab, with imaginary modes and those under 50 cm⁻¹ raised to that, which understates the entropy of what is loosely bound.", "°C": [200, 300, 400], "rev-vdW-DF2_zero_point_change_on_adsorbing_eV": -0.17, "free_energy_of_adsorption_at_10_Pa_eV": {"rev-vdW-DF2": [-2.33, -2.01, -1.7], "r²SCAN+rVV10": [-2.79, -2.48, -2.17], "optB88-vdW": [-2.25, -1.93, -1.62], "RPBE": [-0.37, -0.05, 0.26]}, "log10_rate_constant_per_s": {"rev-vdW-DF2": [-20.9, -13.9, -9.0], "r²SCAN+rVV10": [-25.9, -18.0, -12.5], "optB88-vdW": [-20.1, -13.2, -8.4], "RPBE": [-0.1, 3.3, 5.7], "range": [25.8, 21.3, 18.2], "range_without_RPBE": [5.8, 4.8, 4.1]}}, "in_rev-vdW-DF2": {"bonded": "C to 2 Mo; O to 2 Mo; C to 1 Mo (×2); O to 1 Mo; Si to 3 Mo; H to 1 Mo (×2)", "bonds_to_the_slab_Å": {"C5–Mo(s)": [2.42, 2.51], "O6–Mo(s)": [2.1, 2.15], "C7–Mo(s)": [2.31], "C9–Mo(s)": [2.29], "O14–Mo(s)": [2.35], "Si15–Mo(s)": [2.51, 2.77, 2.99], "H17–Mo(s)": [1.88], "H18–Mo(s)": [1.86]}, "own_bonds_Å": {"C1–C5": 1.51, "C5–O6": 1.4, "C5–C7": 1.45, "C7–C9": 1.42, "C9–C10": 1.49, "C9–O14": 1.39, "O14–Si15": 1.76, "Si15–H16": 1.5, "Si15–H17": 1.8, "Si15–H18": 1.81}, "bader_charge_e": -1.64, "bader_charges_e": {"C1": 0.04, "C5": 0.31, "O6": -1.12, "C7": -0.12, "C9": 0.37, "C10": 0.04, "O14": -1.31, "Si15": 1.72}, "work_function_eV": {"clean": 4.27, "with_it": 4.02}, "d_band_centre_of_the_bonded_atoms_when_clean_eV": -0.13, "largest_move_of_a_slab_atom_Å": 0.21, "wavenumbers_cm-1": "63 97 119 123 141 178 196 221 225 234 278 299 304 328 332 369 414 468 499 546 574 592 670 687 764 812 881 889 919 938 976 993 1008 1060 1169 1209 1253 1330 1353 1370 1372 1403 1412 1414 1424 1457 2095 2765 2912 2932 2974 3016 3052 3063", "poses_and_their_eV_above_it_on_the_structures_mesh": [["C to 2 Mo; O to 2 Mo; C to 1 Mo (×2); O to 1 Mo; Si to 3 Mo; H to 1 Mo (×2)", 0.0], ["C to 1 Mo (×2); H to 1 Mo (×3); C to 2 Mo; O to 2 Mo; Si to 3 Mo", 0.29]], "structure_Å": "C1 0.00 0.00 2.60; H2 0.00 -0.48 3.59; H3 -0.94 -0.35 2.11; H4 -0.06 1.09 2.72; C5 1.20 -0.45 1.80; O6 1.02 -1.76 1.34; C7 2.54 -0.07 2.21; H8 3.32 -0.84 2.27; C9 2.93 1.28 2.37; C10 4.18 1.76 3.02; H11 4.97 1.01 2.91; H12 4.52 2.71 2.58; H13 4.01 1.93 4.10; O14 1.87 2.16 2.22; Si15 1.53 3.80 1.69; H16 1.31 4.57 2.96; H17 -0.22 3.41 1.74; H18 3.24 4.40 1.71; Mo(s) 0.67 -0.92 -0.61; Mo(s) 2.27 1.03 0.20; Mo(s) 1.55 -3.35 0.08; Mo(s) 1.50 3.46 -0.80; Mo(s) 3.19 5.34 0.09; Mo(s) -1.00 3.91 0.10"}, "run_times": ["a search for a fragment's poses with the learned potential PET-MAD (102 atoms): 2,641 s on 16 vCPUs (Intel Xeon).", "relaxations with a learned potential, and not DFT (102 atoms): 59 s on one shared H100.", "rev-vdW-DF2 relaxation of a slab, 5 runs (84 to 102 atoms): 71 to 316 s each on 16 vCPUs (AMD EPYC, Intel Xeon).", "rev-vdW-DF2 single point on a slab, with a search for lower electronic states, 3 runs (84 to 102 atoms): 73 to 941 s each on 16 vCPUs (AMD EPYC, Intel Xeon).", "r²SCAN+rVV10 single point on a slab, with a search for lower electronic states, 2 runs (84 to 102 atoms): 220 to 365 s each on 16 vCPUs (AMD EPYC, Intel Xeon).", "optB88-vdW single point on a slab, with a search for lower electronic states, 2 runs (84 to 102 atoms): 70 to 335 s each on 16 vCPUs (AMD EPYC, Intel Xeon).", "RPBE single point on a slab, with a search for lower electronic states, 2 runs (84 to 102 atoms): 80 to 112 s each on 16 vCPUs (AMD EPYC, Intel Xeon).", "rev-vdW-DF2 force constants of an adsorbate by finite differences in the DFT code, 3 runs (102 atoms): 827 to 3,468 s each on 16 vCPUs (AMD EPYC, Intel Xeon)."]}